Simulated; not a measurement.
{"formula": "Li2ZnSnSe4", "space_group": "Pc", "property": "relaxed structure and ground state", "method": {"name": "optB88-vdW", "program": "VASP 6.6.1", "in_general": "The crystal is relaxed with density functional theory in VASP, a plane-wave PAW code, using optB88-vdW, a nonlocal van der Waals functional, with spin. DFT starts from a learned potential's guess (PET-MAD or PET-OMat) where that lies near the starting structure, and from the starting structure too where the guess goes far. A few collinear magnetic orders are tried wherever a moment survives, and the relaxation keeps the starting symmetry unless such an order lowers it. All this is at 0 K, for perfectly ordered crystals, without zero-point energy, spin–orbit coupling or a Hubbard U. VASP gives the energies, forces and stresses, and our own optimiser moves the atoms and the cell, with the stress corrected for the finite cutoff."}, "values": {"volume_Å3_per_atom": 25.14, "density_g_per_cm3": 4.24, "formation_energy_eV_per_atom": -0.843, "band_gap_eV": 1.42, "least_direct_gap_eV": 1.42, "magnetic_order": "none"}, "structure": {"cell": {"a": 6.776, "b": 7.105, "c": 10.753, "beta": 129.01}, "sites": [["Li", "2a", 0, 0.1593, 0], ["Li", "2a", 0.2527, 0.3351, 0.7549], ["Zn", "2a", 0.747, 0.3259, 0.2505], ["Sn", "2a", 0.4995, 0.1716, 0.5025], ["Se", "2a", 0.1163, 0.1797, 0.5006], ["Se", "2a", 0.3768, 0.3312, 0.2477], ["Se", "2a", 0.6285, 0.1704, 0.0055], ["Se", "2a", 0.876, 0.344, 0.7544]], "relaxed_in": "optB88-vdW", "starting_structure": "a measured one from the Crystallography Open Database", "before_relaxation": {"space_group": "Pc", "cell": {"a": 6.685, "b": 7.03, "c": 10.671, "beta": 128.74}, "sites": [["Li", "2a", 0, 0.159, 0], ["Li", "2a", 0.262, 0.3307, 0.766], ["Zn", "2a", 0.7396, 0.3249, 0.248], ["Sn", "2a", 0.4905, 0.1733, 0.4991], ["Se", "2a", 0.1115, 0.1819, 0.4969], ["Se", "2a", 0.3713, 0.329, 0.2493], ["Se", "2a", 0.6181, 0.165, 0.0036], ["Se", "2a", 0.8616, 0.343, 0.7473]]}}, "measured": ["Measured at an unlisted temperature: a = 6.685 Å, b = 7.030 Å, c = 10.671 Å and β = 128.74° (Zhang et al., Dalton Transactions, 2015; COD 7035178). The relaxed volume is 2.8% larger. In the measured cell, the relaxed fractional coordinates put every atom within 0.11 Å of its measured place."], "notes_on_the_results": {"notes": ["Relaxed Li₂ZnSnSe₄: space group Pc, 16 atoms in the primitive cell, 25.14 Å³ per atom, 4.24 g/cm³", "Neighbours: Li1 and Li2 have 4 Se at 2.52 to 2.57 Å [LiSe₄ tetrahedron, angles 106 to 113°]. Zn has 4 Se (1 at 2.47, 1 at 2.48 and 2 at 2.49 Å) [ZnSe₄ tetrahedron, angles 106 to 113°]. Sn has 4 Se (1 at 2.57 and 3 at 2.58 Å) [SnSe₄ tetrahedron]. Se1, Se2, Se3 and Se4 have 1 Zn at 2.47 to 2.49 Å, 2 Li at 2.52 to 2.57 Å and 1 Sn at 2.57 to 2.58 Å.", "Formation energy: −0.843 eV per atom, from bcc Li (space group Im-3m), hcp Zn (space group P6_3/mmc), grey Sn (space group Fd-3m) and trigonal Se (space group P3_121).", "Magnetism: no moments survive from a start with parallel spins.", "Band gap (optB88-vdW): 1.42 eV, direct, at Γ."]}, "run_times": {"this_calculation": ["VASP, optB88-vdW single point, 2 runs (16 atoms): 43 s (12 k-points, spin-polarised, light settings) and 1.7 min (54 k-points) on 32 vCPUs (AMD EPYC).", "The learned potential PET-OMat, finite-difference Hessian to precondition DFT's relaxation (16 atoms): 11 s on 4 vCPUs (Intel Xeon).", "VASP, optB88-vdW relaxation (16 atoms, 12 k-points, 3 steps): 1.7 min on 32 vCPUs (AMD EPYC).", "VASP, optB88-vdW single point with band energies (16 atoms, 36 k-points, bands at 77 k-points): 3.0 min on 32 vCPUs (AMD EPYC).", "Together these used 3.8 vCPU-hours."]}}